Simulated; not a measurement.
{"material": "amorphous Fe₆₅Hf₂₀Co₉Si₆", "nominal_atomic_percent": {"Co": 9.0, "Fe": 65.0, "Hf": 20.0, "Si": 6.0}, "how_its_cells_were_made": "The learned potential PET-OMat-S 1.0 cooled 4 melts of about 100 atoms (starting temperature 2100 to 2500 K) at 24 to 28 K/ps, with its pressure corrected to DFT's, to 45% of their starting temperature, and then to 300 K in a few ps. VASP, in r²SCAN at one k-point, with collinear spin from a ferromagnetic start, then relaxed each glass's atoms and volume at 0 K. So fast a quench leaves more disorder than a real glass has, and the composition may really crystallise or unmix.", "cell": "Number 1 of 4. One cell's values scatter about the glass's.", "atoms_in_the_cell": {"Co": 8, "Fe": 64, "Hf": 20, "Si": 6}, "structure": {"method": "A learned potential's quench, relaxed in r²SCAN by VASP.", "cubic_cell_side_angstrom": 11.024, "positions_angstrom": {"Co": [[7.58, 3.06, 8.66], [4.37, 1.46, 10.92], [6.26, 2.63, 2.05], [3.22, 6.55, 10.97], [10.62, 2.32, 2.28], [10.77, 10.53, 9.02], [6.38, 8.91, 10.15], [3.76, 0.14, 3.84]], "Fe": [[7.2, 8.71, 3.81], [3.92, 7.16, 7.05], [8.56, 3.65, 1.86], [7.22, 4.25, 3.94], [8.57, 1.29, 1.27], [9.05, 1.15, 9.74], [2.29, 5.58, 2.09], [0.54, 1.83, 9.1], [8.56, 2.07, 3.67], [8.32, 9.69, 8.71], [6.86, 7.37, 7.84], [2.56, 7.9, 1.94], [4.17, 0.86, 8.52], [0.74, 9.35, 5.75], [0.32, 8.96, 1.54], [6.54, 0.51, 9.68], [9.63, 7.11, 0.79], [5.81, 10.31, 4.92], [3.57, 9.19, 5.51], [1.58, 7.23, 6.28], [1.95, 9.31, 3.73], [8.3, 7.5, 9.78], [5.73, 6.47, 10.64], [10.81, 5.06, 1.69], [2.22, 0.31, 9.88], [1.72, 6.78, 8.82], [7.03, 2.59, 10.89], [7.79, 9.2, 6.36], [7.97, 0.76, 7.65], [6.11, 6.43, 3.74], [3.95, 1.98, 2.32], [9.85, 4.41, 3.91], [8.52, 5.5, 7.95], [6.19, 5.21, 8.73], [8.02, 0.31, 5.33], [10.5, 5.89, 9.65], [2.04, 2.1, 0.53], [5.29, 3.02, 9.13], [4.69, 8.73, 3.19], [1.99, 0.97, 7.45], [6.49, 5.01, 1.69], [0.06, 2.42, 4.56], [2.15, 8.83, 10.56], [3.74, 5.21, 8.88], [4.61, 8.5, 0.69], [1.7, 3.45, 2.44], [4.33, 10.17, 10.1], [2.8, 2.78, 9.37], [10.75, 8.5, 10.13], [1.69, 4.68, 10.89], [1.66, 0.41, 5.16], [2.61, 4.99, 6.71], [9.86, 3.4, 8.35], [4.59, 6.44, 1.92], [4.25, 7.83, 9.27], [8.49, 6.05, 2.68], [6.91, 7.63, 1.48], [5.99, 1.77, 7.11], [3.86, 2.93, 7.21], [1.29, 4.82, 4.41], [1.6, 1.14, 2.89], [9.61, 8.75, 4.96], [0.93, 2.92, 6.76], [4.68, 4.32, 3.31]], "Hf": [[10.1, 8.04, 7.58], [0.09, 0.25, 0.44], [5.57, 9.78, 7.64], [10.38, 3.19, 10.92], [2.31, 9.4, 7.96], [2.9, 2.81, 4.81], [10.84, 5.27, 6.55], [8.19, 6.47, 5.43], [5.89, 1.95, 4.46], [8.54, 9.78, 0.38], [4.27, 4.05, 0.47], [3.38, 6.58, 4.39], [10.37, 0.48, 6.68], [8.49, 3.17, 6.11], [10.45, 10.77, 3.52], [5.8, 10.95, 1.45], [8.11, 5.12, 10.69], [5.53, 4.82, 6.19], [0.26, 7.04, 3.58], [2.92, 10.49, 1.44]], "Si": [[4.02, 0.56, 6.14], [5.72, 7.87, 5.6], [7.78, 10.9, 3.09], [0.92, 6.86, 0.42], [1.12, 4.33, 8.68], [9.16, 8.41, 2.62]]}}, "density": {"method": "The volume that VASP's r²SCAN gave after the learned potential's quench.", "known_error": "Against 31 measured amorphous metals it was 3% high on average, and its root-mean-square error in a change was 9%.", "g_per_cm3": 9.65}}